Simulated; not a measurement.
{"formula": "CaZrO3", "space_group": "Pnma", "property": "core-level binding energy in X-ray photoemission", "of": {"line": "Zr 3d5/2"}, "method": {"name": "HSE06 without the valence electrons' spin–orbit coupling, with a core electron taken out of one atom in a supercell of 80 atoms, and the valence electrons relaxed (ΔSCF)", "program": "dft", "known_error": "In our tests without moments, this calculation in HSE06 put 15 measured lines of elements past Ti too low by 0.4 to 2.8 eV, so only differences between one element's crystals should be set against measurements."}, "notes": ["The hole leaves the supercell charged. The DFT code adds 0.48 eV for its periodic images, with the electrons' permittivity of 4.2 to 4.3 that it gives in r²SCAN.", "Counted from the valence band's top, an energy tells as much of that top as of the atom's charge, and a spectrum that is counted from the Fermi level would lie higher.", "The energies are the calculation's own, with no measured line to set their scale. In the supercell, the DFT code's search for a lower state of the electrons was off. Satellites, vibrations and surfaces are left out.", "The remaining notes are on the crystal's structure and ground state.", "The gap in r²SCAN is typically 20 to 30% too narrow, by our tests."], "caution": "The crystal's structure or ground state is in some doubt; see the notes after the results.", "values": {"binding_energy_from_the_valence_band_top_eV": 177.35, "counted_from": "the valence band's top"}, "structure": {"cell": {"a": 5.771, "b": 8.013, "c": 5.579}, "sites": [["Ca", "4c", 0.0516, 0.25, 0.4862], ["Zr", "4a", 0, 0, 0], ["O", "4c", 0.4583, 0.25, 0.6078], ["O", "8d", 0.2002, 0.5573, 0.6975]], "relaxed_in": "r²SCAN", "starting_structure": "a measured one from the Crystallography Open Database"}, "ground_state": {"method": "r²SCAN", "program": "dft", "energy_above_hull_meV_per_atom": 0, "magnetic_order": "none"}, "notes_on_the_results": {"notes": ["The same calculation in plain r²SCAN gives 179.23 eV. Part of that difference is the core's own, and alike in all of the element's crystals.", "The remaining notes are on the crystal's structure and ground state.", "Learned potentials relaxed some other structures of this formula and put them higher, and DFT didn't calculate them, so one may still be lower."]}, "run_times": {"this_property": ["HSE06 single point (20 atoms, 16 k-points): 12 s on 16 vCPUs (AMD EPYC).", "r²SCAN DFPT permittivity and Born charges with their ground state (20 atoms, 36 k-points, further k-points of its own for the field's response): 13 s on 16 vCPUs (AMD EPYC).", "pydefect, image-charge correction: 2 s on 4 vCPUs (AMD EPYC).", "HSE06 ΔSCF core-level binding energy from a ground state and a spin-polarised core-hole run (80 atoms, 4 k-points): 26 min on 32 vCPUs (AMD EPYC).", "r²SCAN single point (20 atoms, 16 k-points): 9 s on 4 vCPUs (AMD EPYC).", "r²SCAN ΔSCF core-level binding energy from a ground state and a spin-polarised core-hole run (80 atoms, 4 k-points): 49 s on 16 vCPUs (AMD EPYC).", "Together these used 14 vCPU-hours."]}}